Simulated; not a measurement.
{"property": "adsorption energy", "adsorbate": "phenol", "adsorbate_name": "phenol", "adsorbate_formula": "C6H6O", "surface": "α-cristobalite SiO₂(101) with 4.9 single silanols per nm²", "series": ["Adsorption of water and the alcohols, ROH, on α-cristobalite SiO₂(101) with 4.9 single silanols per nm², changing the group R", "Adsorption of substituted benzenes on α-cristobalite SiO₂(101) with 4.9 single silanols per nm², changing the substituent", "Adsorption of phenol on hydroxylated crystalline oxides, changing the oxide", "Adsorption of phenol on hydroxylated SiO₂, changing its form and face", "Adsorption of phenol on the metals, nitrides and oxides that meet in selective deposition, changing the surface"], "definition": "The energy of the slab with one adsorbate, less those of the relaxed clean slab and the free adsorbate, so that a negative one means binding. It has no zero-point, thermal or spin–orbit term.", "method": "Plane-wave PAW DFT, with a dipole correction and Gaussian smearing of 0.01 eV, extrapolated to none. r²SCAN+rVV10 relaxed the slabs at a cutoff of 570 eV with the Γ point. rev-vdW-DF2, RPBE-D3, HSE06-D3 and ωB97M-V are self-consistent single points on those structures, at 510 eV (570 for ωB97M-V). D3 is the dftd3 library's, with zero damping for RPBE and Becke–Johnson damping for HSE06. The free adsorbate is in a box, at Γ, relaxed from a conformer that the learned potential OrbMol chose. The DFT code's cutoffs are the middle of a smooth edge, and its single points have its search for lower electronic states. The slab's runs have no spin, and that with the adsorbate was tested for a magnetic state.", "slab": "The slab was cut from the bulk crystal, with two sheets of tetrahedra. Its lowest layers are held at the bulk's places, and their cut bonds are capped with H. Its top was annealed with the learned potential PET-MAD-S 1.6, and r²SCAN+rVV10 then chose among several forms. Its cell has 64 O, 32 Si and 16 H, and one adsorbate on one side, which is 0.61 per nm².", "search": "The learned potential PET-MAD with D3 and another learned potential proposed poses from 240 starts and 52 further moves. DFT took a few steps in 10 trials, and went on to relax 5. The search was for the whole molecule, and didn't look for its reactions, whose products may lie much lower. Starts were put in contact, so a barrier may lie between the gas and a structure here.", "known_errors": "Against 14 measured energies of small molecules on hydroxylated silica, r²SCAN+rVV10 failed our check. It missed them by 0.51 eV on average (95% of their mean), mostly binding too strongly, and changes between like cases by 0.30 eV (326%). The other methods' errors in the energies were 83% in rev-vdW-DF2, 78% in RPBE-D3, 101% in HSE06-D3 and 93% in ωB97M-V. All but one of those cases set a powder against the best site of a small patch of glass, which has deep hollows and strained Si. They leave out additions across a Si–O bond, by a rule made after the first results. On quartz, the one crystal, r²SCAN+rVV10's error was 5%. In 76 adsorptions of molecules on silicon and, less often, its oxide and nitride, mostly weak ones, the mean differences from our values corrected to CCSD(T) were 8% (0.05 eV) for r²SCAN+rVV10, 10% for rev-vdW-DF2, 12% for ωB97M-V, 15% for RPBE-D3 and 17% for HSE06-D3. In 70 random cases, two searches that were at least as thorough as this one differed by over 0.05 eV in five (by up to 1.2 eV, or about 50%), and in a sixth only one of them found a minimum with the molecule whole. So a lower structure is missed in a few per cent or more. In 25 cases, 1.3 to 2 times the area moved the energy by 0.02 eV on average (1%), and 0.19 at most. In 27 cases on nine crystalline faces, a slab half as thick again moved it by 0.01 eV on average (1%) and 0.08 at most, but on rutile TiO₂(110) the thickness moved it by up to 0.3 eV (12%).", "adsorption_energy_eV": {"r²SCAN+rVV10": -0.9, "rev-vdW-DF2": -0.82, "RPBE-D3": -0.78, "HSE06-D3": -0.95, "ωB97M-V": -0.88}, "agreement": "The 5 functionals agree on the sign. They span 0.17 eV, or 19% of r²SCAN+rVV10's value.", "log10_of_the_desorption_rate_per_s": {"about": "Only an estimate, which takes the binding energy for the barrier. Its prefactor of 1e16 per second is assumed, and could be off by two or three powers of ten. Each 0.1 eV of error in the energy is about another, and r²SCAN+rVV10 mostly binds too strongly, so the true rate is probably higher, and may lie outside the range. A reaction may come first.", "150 °C": {"r²SCAN+rVV10": 5, "range_over_the_functionals": [5, 7]}, "300 °C": {"r²SCAN+rVV10": 8, "range_over_the_functionals": [8, 9]}}, "in_r²SCAN+rVV10": {"geometry": {"about": "A bond here is a distance within 0.4 Å of the sum of two covalent radii, or 0.3 Å with H.", "binding": "No atom of it is within bonding distance of the surface. It donates 1 hydrogen bond and accepts 1 hydrogen bond.", "hydrogen_bonds_ang": [{"adsorbate O–H···O": 1.75}, {"surface O–H···O": 1.78}], "height_of_its_lowest_O_over_the_outermost_O_ang": 1.35, "its_most_changed_bonds_free_and_adsorbed_ang": {"O–H": [[0.962, 0.981]]}, "largest_move_in_the_slab_but_for_H_ang": {"O": 0.49}, "shortest_distance_to_its_periodic_images_ang": 7.7}, "parts_of_the_energy_eV": {"straining_the_slab": 0.18, "straining_the_adsorbate": 0.02, "joining_the_two_in_those_shapes": -1.1}, "rVV10's_term_within_the_whole_eV": -0.27, "bader_charges_e": {"net_on_the_adsorbate's_atoms": 0.03, "at_its_closest_bonds_before_and_after": {"adsorbate H (which had bonds to 1 O)": [0.58, 0.64], "surface O (which had bonds to 1 H and 1 Si)": [-1.46, -1.46], "surface H (which had bonds to 1 O)": [0.62, 0.66], "adsorbate O (which had bonds to 1 C and 1 H)": [-1.15, -1.22]}}, "dipole_of_the_free_adsorbate_debye": 1.26, "shift_of_the_vacuum_level_on_adsorption_eV": -0.1, "other_relaxed_structures": [{"binding": "No atom of it is within bonding distance of the surface. It donates 1 hydrogen bond and accepts 1 hydrogen bond.", "energy_from_the_same_zero_eV": -0.87}, {"binding": "No atom of it is within bonding distance of the surface. It accepts 2 hydrogen bonds.", "energy_from_the_same_zero_eV": -0.6}], "structure": {"about": "In Å, from the slab's nearest atom, with z along the outward normal.", "cell_ang": [[12.857, 0.0, 0.0], [-2.052, 12.692, 0.0], [0.0, 0.0, 29.0]], "adsorbate": ["O -1.37 1.65 1.64", "C -2.66 1.42 1.99", "C -3.32 0.24 1.67", "C -4.65 0.08 2.02", "C -5.34 1.09 2.68", "C -4.67 2.27 3.01", "C -3.33 2.44 2.68", "H -1.00 0.92 1.10", "H -2.79 -0.55 1.15", "H -5.16 -0.84 1.76", "H -6.38 0.97 2.94", "H -5.19 3.06 3.54", "H -2.79 3.34 2.93"], "nearest_atoms_of_the_slab": ["O 0.00 0.00 0.00", "H -0.74 3.08 0.77", "H -4.00 2.97 0.69", "H 0.93 0.13 0.25", "O -5.92 -2.84 0.25", "O -0.17 3.79 0.42", "O -4.33 -1.12 -1.10", "O -1.81 -0.89 -1.72", "O -3.92 3.45 -0.15", "Si -0.25 -0.55 -1.53", "Si -3.29 -0.29 -2.00", "Si -5.60 -2.12 -1.18", "H -5.61 -3.74 0.37", "O -3.19 1.26 -1.56", "H -3.89 5.78 0.34", "O -6.93 -1.26 -1.53"]}}, "orbital_levels_from_the_vacuum_eV": {"about": "A thin slab's edges differ from a thick crystal's, and may be those of either face. An empty level within 1.2 eV of the vacuum is left out.", "r²SCAN+rVV10": {"clean_slab_over_the_whole_zone": {"highest_filled": -8.31, "lowest_empty": -1.59}, "free_adsorbate": {"highest_filled": -5.7}, "with_the_adsorbate_on_the_mesh": {"highest_filled": -6.19, "lowest_empty": -1.57, "shares_of_those_on_the_adsorbate": [0.96, 0.9]}}, "HSE06": {"clean_slab_over_the_whole_zone": {"highest_filled": -9.17, "lowest_empty": -1.4}, "free_adsorbate": {"highest_filled": -6.21}, "with_the_adsorbate_on_the_mesh": {"highest_filled": -6.66, "lowest_empty": -1.28, "shares_of_those_on_the_adsorbate": [0.96, 0.19]}}}, "runs_below": "They are those on the slab with its adsorbate, and any that ran out of memory. The references' had like inputs, and are left out with their warnings. The first steps were stopped after six on purpose, which the DFT code can call a failure.", "run_times": ["relaxations with a learned potential, and not DFT (125 atoms): 57 s on one shared H100.", "search for poses with the learned potential PET-MAD-S 1.6.0 and D3 (125 atoms): 2,907 s on 16 vCPUs (AMD EPYC).", "r²SCAN+rVV10 first steps from several poses in the DFT code, 3 runs (125 atoms): 212 to 406 s each on 8 vCPUs (AMD EPYC).", "r²SCAN+rVV10 relaxation, 5 runs (125 atoms): 39 to 387 s each on 8 vCPUs (AMD EPYC).", "r²SCAN+rVV10 single point, 3 runs (125 atoms): 239 to 375 s each on 8 vCPUs (AMD EPYC).", "rev-vdW-DF2 and RPBE single points (125 atoms): 58 s on 8 vCPUs (AMD EPYC).", "HSE06 single point (125 atoms): 12 s on one H200.", "ωB97M-V single point (125 atoms): 23 s on one H200."]}